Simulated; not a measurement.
{"formula": "HfZrGe2", "space_group": "R-3m", "property": "plasma frequency and Fermi velocity", "method": {"name": "r²SCAN", "program": "The DFT code and BoltzTraP2 26.3.1", "known_error": "In our tests on 28 metals, its plasma frequencies missed the measured ones by 13% in the median and were mostly too high, most of all in the magnets Fe and FeSn, at 1.7 and 2.6 times the measured."}, "notes": ["BoltzTraP2 interpolated the bands from 290 irreducible k-points. The sums over the Fermi surface are at 300 K, without spin–orbit coupling. The plasma frequency is Drude's, unscreened. All electrons are taken to have one mean free path λ, which isn't calculated. Correlations that make electrons heavier are left out."], "values": {"plasma_frequency_eV": 2.88, "rms_fermi_velocity_1e5_m_per_s": 5.5, "resistivity_times_mean_free_path_1e-16_ohm_m2": 35.3, "lowest_plasma_frequency_eV": 2.86, "highest_plasma_frequency_eV": 2.92, "resistivity_times_mean_free_path_along_best_axis_1e-16_ohm_m2": 34.2, "resistivity_times_mean_free_path_along_worst_axis_1e-16_ohm_m2": 35.9}, "structure": {"cell": {"a": 3.851, "c": 18.838}, "sites": [["Hf", "3a", 0, 0, 0], ["Zr", "3b", 0, 0, 0.5], ["Ge", "6c", 0, 0, 0.251]], "relaxed_in": "r²SCAN", "starting_structure": "a calculated one from the Alexandria database"}, "ground_state": {"method": "r²SCAN", "program": "dft", "energy_above_hull_meV_per_atom": 27, "magnetic_order": "none"}, "notes_on_the_results": {"notes": ["The plasma frequency is 2.86 eV in the ab plane and 2.92 along c, with a root mean square of 2.88. On their own k-mesh, these sums have 0.21 states per eV and atom at the Fermi level.", "The resistivity times λ is 35.9 × 10⁻¹⁶ Ω m² in the ab plane and 34.2 along c, with a harmonic mean of 35.3.", "The remaining notes are on the crystal's structure and ground state.", "Another structure of this formula, one from Alexandria in space group Pmc2_1, lies 12 meV per atom below the crystal."]}, "run_times": {"this_property": ["r²SCAN single point with band energies, 3 runs (4 atoms, 500 k-points): from 11 s (bands at 98 k-points) to 17 s (bands at 320 k-points) on 4 vCPUs (Intel Xeon), summing to 42 s.", "BoltzTraP2, band interpolation and Boltzmann transport, 2 runs (4 atoms, 4 bands): 10 s (98 irreducible k-points) and 11 s (290 irreducible k-points) on 4 vCPUs (AMD EPYC).", "Together these used 4.2 vCPU-minutes."]}}